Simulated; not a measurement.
{"material": "amorphous SiO₂/largely crystalline HfO₂ with an oxide layer of 50% Lu and 50% Nd", "family": "dipole layers between amorphous silica and largely crystalline hafnia", "design": {"dopant": "Lu", "codopant": "Nd", "share": 50}, "added_cations_1e14_per_cm2": {"Lu": 3.63, "Nd": 3.63}, "method": "Learned potentials made this structure. NEP89 quenched the two films, and PET-MAD relaxed them, and then, with every mass set to 25 u, melted the middle of the stack at 5000 K, held it at 3200 K for 4.5 ps, cooled it to 1400 K in 9 ps and then to 100 K, and relaxed it. r²SCAN in our DFT code at 500 eV (PAW, Γ point, dipole correction) then relaxed it for up to 12 steps, towards 0.12 eV/Å. Atoms tagged 0 stayed where the potentials put them, and those tagged 2 moved as one body. The undoped stacks' and crystalline oxides' values were calculated beforehand in our DFT code, with the same PAW files. A threshold shift is the vacuum step of a blank, which is the same stack with a layer of HfO₂, less this stack's. The learned potential is poor for open 4f shells, so it melted La in place of Nd, and only the DFT relaxation tells the two apart. There Nd is trivalent, with its 4f electrons held in the core, so their levels are left out of the gap.", "check_against_measurements": "This method missed its check: for six elements, differences between mean shifts were 0.32 V off, where 0.25 was allowed and predicting no change gives 0.44. That supports a large change's direction, and not its size. The other quantities are unchecked. No measured shift was compared for Lu. No measured shift was compared for Nd.", "limits": "There is no silicon channel, gate metal or fixed charge, and the layer was put at the interface by hand. The potentials have no explicit long-range electrostatics. PET-MAD's energies favour large dipoles more than r²SCAN's do, so it probably exaggerates differences between layers. The slab's free faces can set its gap. The melt's height is fixed by an assumed volume for each oxide, which the added thickness mostly repeats.", "note": "This is one small glass. Its step scatters from glass to glass by 0.6 to 1.2 V, depending on the layer, so only the mean of many is a prediction. A state's shares are as our DFT code divides it among the atoms, and another division would give other shares.", "caution": "Some of these results are doubtful; see the notes after them.", "zero_of_the_shifts": "The blank only adds HfO₂ to HfO₂, which should shift nothing, yet its vacuum step lies 0.26 ± 0.05 V from that of the stack with no layer, for an unknown cause. So the zero of these shifts is unsure by about that much, and those from the blank were mostly more negative than the measured ones.", "threshold_shift_of_all_cells_V": {"mean": -0.295, "standard_error": 0.064, "cells": 128, "mean_from_the_stack_with_no_layer": -0.03}, "r2SCAN": {"vacuum_step_hafnia_less_silica_eV": -0.43, "slab_gap_eV": 4.42, "highest_filled_state_shares": {"O": 0.89, "Si": 0.0, "Hf": 0.01, "Nd": 0.03, "Lu": 0.08}, "lowest_empty_state_shares": {"O": 0.69, "Si": 0.16, "Hf": 0.07, "Nd": 0.05, "Lu": 0.03}, "threshold_shift_V": -1.272, "largest_force_left_eV_per_angstrom": 0.458, "dopants": {"Lu": {"effective_coordination_number": 4.77, "oxygen_bond_angstrom": 2.154, "share_of_its_oxygens_on_Si": 0.17, "share_of_its_oxygens_on_Hf": 0.67}, "Nd": {"effective_coordination_number": 4.39, "oxygen_bond_angstrom": 2.319, "share_of_its_oxygens_on_Si": 0.35, "share_of_its_oxygens_on_Hf": 0.47}}, "Si_O_Si_bridges": 44, "oxygens_on_one_Si": 8, "O_O_bonds": 0}, "structure_from_the_learned_potentials": {"cell_angstrom": [10.5, 10.5, 29.0], "elements": "O O O O O Si Si Si Si O Si Si O O O O O O O O Si Si O O Si Si O O O O Si O O Si Si O O Si O O Si Si Si Si O Si O O O O O O Si Si O O O Si O O O O O Si O O O O O Si O O Hf O Hf Hf Hf Hf O O O O O O O O O O O Hf O O O O O O O O O O O O O O Hf Hf Hf O O O O O Hf Hf Hf O O O O O Hf Hf Hf Hf Hf Hf O Hf O Hf Hf O O O O O Hf Hf O O Hf O O O Nd O O O O Nd Lu Nd O Lu O Lu O O O O Nd O Lu O", "tags": "01101001111001001110010101100011110000111111101110000111000000000011100122111121112121122122212112121221121221212121121212212222112211112122211211111111111111111111", "positions_angstrom": [[1.5, 6.109, 8.606], [10.484, 2.315, 11.092], [0.892, 10.375, 11.301], [9.453, 1.032, 5.279], [9.15, 8.924, 11.418], [4.208, 8.184, 6.284], [9.647, 2.476, 6.074], [8.947, 8.078, 12.766], [10.228, 9.62, 10.48], [3.941, 9.357, 10.718], [7.009, 4.291, 9.563], [3.072, 6.487, 8.473], [7.533, 4.379, 7.976], [9.917, 6.746, 12.7], [8.498, 3.562, 5.661], [2.8, 2.696, 7.598], [2.31, 1.659, 9.938], [1.263, 5.226, 11.808], [6.398, 5.273, 13.237], [9.347, 2.106, 7.637], [7.524, 4.675, 6.389], [10.202, 5.581, 11.604], [7.769, 8.031, 7.718], [5.22, 7.341, 11.899], [6.704, 9.218, 7.748], [0.191, 6.983, 8.963], [7.443, 7.504, 12.684], [3.265, 4.152, 5.514], [8.193, 6.123, 6.005], [9.105, 8.671, 5.478], [1.337, 1.435, 11.295], [5.606, 2.344, 13.029], [9.35, 0.274, 9.72], [6.555, 1.185, 12.382], [9.963, 10.041, 5.791], [0.976, 9.902, 5.271], [5.645, 8.907, 6.563], [2.952, 1.328, 8.463], [8.078, 1.803, 12.215], [3.704, 5.052, 12.563], [6.514, 6.332, 12.012], [3.855, 7.775, 11.154], [9.002, 2.87, 11.403], [2.412, 5.954, 12.77], [9.892, 6.071, 10.075], [2.338, 2.895, 6.042], [5.851, 0.732, 10.958], [3.686, 6.736, 9.931], [7.003, 5.658, 10.596], [3.351, 7.867, 7.638], [0.69, 3.065, 5.91], [9.98, 10.101, 7.413], [4.397, 5.188, 6.152], [5.047, 10.272, 9.917], [5.971, 9.173, 9.192], [2.209, 1.876, 12.546], [5.934, 4.643, 5.949], [2.359, 10.478, 5.886], [3.961, 5.355, 7.721], [3.424, 9.337, 5.464], [2.252, 0.192, 7.519], [2.692, 1.472, 5.292], [4.458, 0.77, 8.727], [8.807, 7.499, 6.611], [10.143, 7.243, 7.474], [4.354, 6.725, 5.538], [0.45, 8.447, 9.613], [8.19, 3.292, 10.095], [5.562, 3.67, 9.771], [9.003, 0.622, 8.194], [7.481, 0.161, 7.765], [2.638, 7.488, 12.181], [4.006, 5.026, 23.3], [5.156, 3.275, 23.725], [8.306, 8.523, 19.673], [5.788, 3.517, 18.136], [0.394, 6.72, 18.456], [0.323, 10.306, 18.327], [10.406, 3.285, 23.729], [1.639, 10.256, 20.063], [4.126, 3.081, 19.255], [1.68, 3.294, 20.032], [2.714, 3.283, 23.675], [6.807, 3.408, 19.945], [5.476, 5.026, 21.911], [9.315, 3.244, 19.764], [7.009, 5.208, 17.991], [5.475, 8.528, 21.908], [10.402, 10.284, 23.724], [5.794, 10.089, 18.13], [7.96, 10.282, 23.674], [8.002, 8.532, 21.717], [5.477, 1.53, 21.906], [3.636, 9.139, 14.774], [2.711, 10.28, 23.671], [9.698, 5.097, 17.955], [9.707, 8.494, 18.164], [2.755, 1.535, 21.716], [0.374, 10.005, 16.294], [2.753, 8.534, 21.712], [5.45, 6.935, 15.725], [5.153, 10.279, 23.721], [5.151, 6.777, 23.723], [9.545, 1.397, 17.999], [5.659, 6.804, 18.419], [1.341, 10.285, 22.198], [2.868, 1.537, 19.618], [8.004, 5.031, 21.719], [10.402, 6.781, 23.725], [9.163, 8.93, 14.059], [7.959, 6.785, 23.674], [0.438, 7.007, 16.327], [6.595, 3.279, 22.199], [8.215, 1.518, 19.532], [1.344, 3.285, 22.2], [7.056, 8.435, 18.03], [6.048, 10.206, 16.126], [8.006, 1.534, 21.718], [6.847, 10.209, 19.973], [7.963, 3.282, 23.676], [3.042, 5.009, 19.522], [4.004, 8.528, 23.297], [9.254, 8.532, 23.302], [8.343, 5.015, 19.576], [6.59, 6.778, 22.2], [9.257, 5.031, 23.303], [2.71, 6.784, 23.667], [4.009, 1.528, 23.3], [1.664, 6.76, 20.09], [6.607, 5.429, 15.223], [6.592, 10.28, 22.199], [0.225, 8.534, 21.912], [3.815, 1.758, 15.89], [6.571, 1.564, 18.078], [4.17, 6.796, 19.846], [4.141, 10.459, 19.341], [9.258, 1.534, 23.303], [3.084, 8.568, 19.597], [0.227, 1.537, 21.912], [2.755, 5.028, 21.714], [1.34, 6.782, 22.196], [4.491, 5.172, 17.957], [9.412, 6.744, 19.921], [0.225, 5.033, 21.91], [4.098, 3.222, 11.454], [4.456, 8.424, 17.927], [1.791, 8.448, 18.118], [1.943, 6.036, 14.299], [6.464, 0.036, 13.489], [10.407, 5.088, 15.169], [5.679, 1.65, 15.189], [2.839, 7.559, 16.029], [6.258, 3.578, 16.018], [9.42, 8.408, 16.033], [6.856, 6.8, 20.075], [0.352, 3.229, 18.15], [9.325, 4.307, 12.168], [0.569, 3.115, 15.944], [1.777, 5.185, 18.024], [9.365, 10.29, 19.883], [1.809, 1.222, 15.332], [8.342, 6.267, 15.413], [5.633, 8.862, 14.548], [1.726, 1.379, 17.987]]}, "structure_after_r2SCAN": {"cell_angstrom": [10.5, 10.5, 29.0], "elements": "O O O O O Si Si Si Si O Si Si O O O O O O O O Si Si O O Si Si O O O O Si O O Si Si O O Si O O Si Si Si Si O Si O O O O O O Si Si O O O Si O O O O O Si O O O O O Si O O Hf O Hf Hf Hf Hf O O O O O O O O O O O Hf O O O O O O O O O O O O O O Hf Hf Hf O O O O O Hf Hf Hf O O O O O Hf Hf Hf Hf Hf Hf O Hf O Hf Hf O O O O O Hf Hf O O Hf O O O Nd O O O O Nd Lu Nd O Lu O Lu O O O O Nd O Lu O", "tags": "01101001111001001110010101100011110000111111101110000111000000000011100122111121112121122122212112121221121221212121121212212222112211112122211211111111111111111111", "positions_angstrom": [[1.5, 6.109, 8.606], [10.603, 2.394, 11.105], [0.918, 10.396, 11.302], [9.453, 1.032, 5.279], [9.16, 9.012, 11.45], [4.208, 8.184, 6.284], [9.647, 2.476, 6.074], [8.932, 8.014, 12.681], [10.245, 9.653, 10.483], [3.991, 9.399, 10.762], [6.999, 4.176, 9.522], [3.072, 6.487, 8.473], [7.533, 4.379, 7.976], [10.102, 6.863, 12.641], [8.498, 3.562, 5.661], [2.8, 2.696, 7.598], [2.358, 1.658, 9.95], [1.28, 5.128, 11.873], [6.415, 5.18, 13.182], [9.347, 2.106, 7.637], [7.524, 4.675, 6.389], [10.267, 5.612, 11.609], [7.769, 8.031, 7.718], [5.268, 7.321, 11.869], [6.704, 9.218, 7.748], [0.202, 7.003, 8.964], [7.536, 7.297, 12.435], [3.265, 4.152, 5.514], [8.193, 6.123, 6.005], [9.105, 8.671, 5.478], [1.397, 1.44, 11.306], [5.787, 2.238, 12.907], [9.382, 0.311, 9.717], [6.739, 1.112, 12.221], [9.963, 10.041, 5.791], [0.976, 9.902, 5.271], [5.645, 8.907, 6.563], [2.952, 1.328, 8.463], [8.244, 1.774, 12.139], [3.842, 4.975, 11.996], [6.457, 6.184, 11.921], [3.91, 7.796, 11.145], [9.096, 2.915, 11.36], [2.625, 5.808, 12.567], [9.924, 6.092, 10.088], [2.338, 2.895, 6.042], [5.993, 0.734, 10.803], [3.748, 6.831, 9.869], [6.894, 5.535, 10.492], [3.351, 7.867, 7.638], [0.69, 3.065, 5.91], [9.98, 10.101, 7.413], [4.397, 5.188, 6.152], [5.076, 10.258, 9.885], [5.956, 9.124, 9.17], [2.326, 1.808, 12.546], [5.934, 4.643, 5.949], [2.359, 10.478, 5.886], [3.961, 5.355, 7.721], [3.424, 9.337, 5.464], [2.252, 0.192, 7.519], [2.692, 1.472, 5.292], [4.458, 0.77, 8.727], [8.807, 7.499, 6.611], [10.143, 7.243, 7.474], [4.354, 6.725, 5.538], [0.44, 8.475, 9.608], [8.267, 3.28, 10.05], [5.614, 3.427, 9.665], [9.003, 0.622, 8.194], [7.481, 0.161, 7.765], [2.664, 7.399, 12.1], [4.494, 4.852, 22.947], [5.644, 3.1, 23.372], [8.766, 8.341, 19.329], [6.234, 3.316, 17.836], [0.874, 6.556, 18.108], [0.779, 10.143, 18.001], [10.894, 3.11, 23.376], [2.093, 10.079, 19.709], [4.589, 2.895, 18.962], [2.142, 3.12, 19.68], [3.202, 3.108, 23.323], [7.277, 3.262, 19.602], [5.965, 4.852, 21.558], [9.765, 3.088, 19.417], [7.466, 5.032, 17.593], [5.964, 8.353, 21.556], [10.891, 10.109, 23.371], [6.236, 9.912, 17.858], [8.449, 10.108, 23.322], [8.491, 8.357, 21.364], [5.965, 1.355, 21.553], [4.139, 8.799, 14.521], [3.199, 10.105, 23.319], [10.172, 4.936, 17.564], [10.141, 8.331, 17.786], [3.243, 1.36, 21.364], [0.818, 9.896, 15.912], [3.242, 8.359, 21.359], [5.974, 6.748, 15.694], [5.641, 10.104, 23.369], [5.639, 6.602, 23.371], [9.995, 1.225, 17.669], [6.112, 6.632, 18.055], [1.83, 10.11, 21.846], [3.33, 1.363, 19.277], [8.492, 4.856, 21.366], [10.89, 6.606, 23.372], [8.816, 8.767, 14.055], [8.448, 6.61, 23.322], [0.964, 6.867, 15.979], [7.083, 3.104, 21.846], [8.677, 1.347, 19.192], [1.833, 3.11, 21.848], [7.489, 8.267, 17.735], [6.508, 10.015, 15.889], [8.494, 1.359, 21.365], [7.331, 10.04, 19.656], [8.451, 3.108, 23.323], [3.513, 4.83, 19.176], [4.492, 8.353, 22.944], [9.742, 8.357, 22.95], [8.799, 4.86, 19.205], [7.079, 6.604, 21.847], [9.745, 4.856, 22.95], [3.198, 6.609, 23.315], [4.497, 1.354, 22.947], [2.135, 6.599, 19.734], [7.056, 5.206, 15.106], [7.08, 10.105, 21.846], [0.714, 8.359, 21.56], [4.285, 1.581, 15.782], [7.031, 1.376, 17.78], [4.632, 6.616, 19.493], [4.593, 10.292, 19.051], [9.746, 1.359, 22.951], [3.533, 8.39, 19.254], [0.715, 1.363, 21.56], [3.243, 4.854, 21.362], [1.828, 6.608, 21.843], [4.944, 4.967, 17.632], [9.896, 6.575, 19.553], [0.714, 4.858, 21.558], [4.258, 2.958, 11.4], [4.886, 8.268, 17.625], [2.239, 8.282, 17.761], [2.488, 5.719, 14.151], [6.684, -0.094, 13.239], [10.901, 4.922, 14.972], [6.102, 1.43, 15.017], [3.381, 7.265, 15.803], [6.732, 3.33, 15.766], [9.971, 8.287, 15.696], [7.345, 6.595, 19.713], [0.803, 3.05, 17.847], [9.335, 4.364, 12.134], [0.992, 2.91, 15.659], [2.25, 5.026, 17.671], [9.843, 10.108, 19.535], [2.245, 1.123, 15.121], [8.826, 5.944, 15.037], [6.181, 8.639, 14.345], [2.164, 1.195, 17.648]]}, "notes_on_the_results": {"known_limit": "Where our DFT code holds a lanthanide's 4f shell in the core, it uses pslibrary's PAW files with an added f projector. That projector was set by agreement with VASP, so a repeat in VASP isn't wholly independent. "}, "run_times": ["melt and quench of 2 cells with the learned potential PET-MAD, 64 runs (164 atoms): 2,451 to 6,297 s each on 4 vCPUs (AMD EPYC, Intel Xeon).", "r²SCAN relaxation in our DFT code, 128 runs (164 atoms): 128 to 1,250 s each on 16 vCPUs (AMD EPYC, Intel Xeon).", "HSE06 single point in our DFT code, 4 runs (164 atoms): 422 to 1,020 s each on 16 vCPUs (AMD EPYC, Intel Xeon)."]}